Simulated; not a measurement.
{"material": "amorphous Si₁O₁.₂₂N₀.₅₂ on monolayer MoSe₂", "family": "amorphous insulators on monolayer channels", "design": {"channel": "MoSe2", "host": "Si", "guest": "Si", "share": 0.4, "nitrogen": 0.3}, "what": "one periodic stack of amorphous Si₁O₁.₂₂N₀.₅₂ and monolayer MoSe₂, with two interfaces", "formula": "Mo12H8N28O66Se24Si52", "method": "A stack is periodic, with one perfect trigonal prismatic sheet of 12 formula units between the two faces of a film of the insulator. The film was melted and quenched alone by the learned potential PET-MAD, with every mass set to 25 u, and four hydrogens on each face, which extra anions balance (two H₂O in an oxide). Restraints kept it within 21 Å, the anions apart, and each hydrogen on an anion near its face. That potential, with D3's dispersion, laid the sheet on the film and set the stack's height. Then r²SCAN+rVV10 relaxed its atoms for up to about eight steps at Γ, and r²SCAN at one other k-point lined up the sheet and the film's middle by the potentials at their atoms. The insulator's edges are medians over 6 cells of the glass alone, which PET-MAD quenched and r²SCAN relaxed. They are from PBE0 with 1/ε∞ of exact exchange, in one snapshot of PET-MAD's zero-point and 300 K vibrations. The sheet is cut from the 2H crystal, as r²SCAN+rVV10 relaxes that. Its edges are the free sheet's in HSE06, each moved as spin–orbit coupling moves r²SCAN's. The code is our DFT code, but for the crystal, the spin–orbit shifts and the glass's ε∞, which are VASP's.", "check_against_measurements": {"summary": "This method failed its check, against 20 barriers for holes by photoemission on MoS₂ and WS₂ of one or more layers. A change of insulator was 1.31 eV off (root mean square), where 0.5 was allowed and predicting no change gives 1.28. The values were 1.0 eV off, and the worst, one each of TiO₂ and ZnO, 2.5 eV. Three changes of channel on silica were 0.95 eV off, against 0.57. Six conduction edges by internal photoemission were from 0.4 eV too low to 1.4 eV too high. These figures are from before hydrogen was tethered to the anions in the melt. The channel's gap, which the barrier for electrons subtracts, is unchecked, as are the density, the permittivity and the bonds.", "properties": {}}, "caveats": ["The barriers rest on the dipoles of the film's faces, which the potential and the assumed amount of hydrogen set, and the standard errors leave that out. The potential feels no long-range field, and nothing keeps a film unpolarised. So a stack's barriers are for the film's middle, between faces whose own can differ by 2 eV. An insulator that is grown on a sheet may meet it quite differently, and its screening of the sheet's gap isn't included.", "A stack has a gap if r²SCAN gives it over 0.3 eV at its one k-point. The others are averaged in, and the mean is unsound if they are the majority.", "By our own rule, a cell is partly crystallised if its cations' strongest Bragg peak is over half a perfect crystal's. Glassy ones have 0.15 to 0.4 of it, and some lie between.", "The hybrid's gaps of these glasses can miss those of real films by about 2 eV either way. Silica's is 9.9 eV against a measured 8.9 (Afanas'ev and Stesmans, 2000).", "The quick quench leaves defects in some films, such as molecules of water, or silicon with under four anions."], "this_stack": {"electron_barrier_ev": 3.021, "hole_barrier_ev": 1.757, "r2scan_gap_at_one_k_point_ev": 1.335}, "mean_of_all_stacks": {"electron_barrier_ev": 2.348, "hole_barrier_ev": 2.429, "percent_with_a_gap": 68.75}, "partly_crystallised": false, "strongest_bragg_peak_of_the_cations": 0.207, "closest_pair_across_without_hydrogen": {"atoms": "Se–O", "angstrom": 3.17}, "hydrogens_on_no_anion": 0, "oxygens_with_two_or_more_hydrogens": 0, "silicons_with_under_four_anions": 7, "quench_ps": 14.4, "structure_from_learned_potential": {"lattice_angstrom": [[11.46, 0.0, 0.0], [-5.73, 9.924, 0.0], [0.0, 0.0, 28.111]], "sites_fractional": [["Mo", 0.1646, 0.6567, 0.0569], ["Se", 0.8322, 0.3222, 0.9996], ["Se", 0.8309, 0.3236, 0.1154], ["Mo", 0.3319, 0.991, 0.0564], ["Se", 0.9986, 0.6575, 0.9977], ["Se", 0.9981, 0.6573, 0.1158], ["Mo", 0.1649, 0.157, 0.0574], ["Se", 0.832, 0.8247, 0.9982], ["Se", 0.8316, 0.8231, 0.116], ["Mo", 0.3313, 0.4904, 0.0569], ["Se", 0.9982, 0.157, 0.9985], ["Se", 0.9985, 0.157, 0.1164], ["Mo", 0.4986, 0.824, 0.0566], ["Se", 0.165, 0.4902, 0.9981], ["Se", 0.1658, 0.4913, 0.116], ["Mo", 0.4976, 0.3228, 0.0564], ["Se", 0.1645, 0.991, 0.9979], ["Se", 0.1653, 0.9902, 0.1156], ["Mo", 0.6651, 0.6572, 0.0568], ["Se", 0.331, 0.3235, 0.9981], ["Se", 0.332, 0.324, 0.1158], ["Mo", 0.8318, 0.9905, 0.0575], ["Se", 0.4984, 0.6569, 0.9978], ["Se", 0.4982, 0.657, 0.1155], ["Mo", 0.6629, 0.1553, 0.0572], ["Se", 0.3316, 0.8237, 0.9977], ["Se", 0.3313, 0.8243, 0.1147], ["Mo", 0.8321, 0.4912, 0.0567], ["Se", 0.4988, 0.1568, 0.9975], ["Se", 0.4969, 0.157, 0.1158], ["Mo", 0.9987, 0.8239, 0.0569], ["Se", 0.6652, 0.4905, 0.9977], ["Se", 0.6641, 0.4892, 0.1147], ["Mo", 0.0001, 0.324, 0.0575], ["Se", 0.666, 0.9905, 0.9983], ["Se", 0.6644, 0.9898, 0.116], ["N", 0.2559, 0.5029, 0.6055], ["O", 0.1249, 0.7064, 0.7171], ["Si", 0.2823, 0.7688, 0.7074], ["Si", 0.0704, 0.5164, 0.4899], ["O", 0.1921, 0.6453, 0.3869], ["O", 0.2059, 0.3664, 0.2572], ["O", 0.8641, 0.6272, 0.5712], ["N", 0.2614, 0.4443, 0.421], ["Si", 0.409, 0.7495, 0.3323], ["O", 0.6528, 0.6524, 0.605], ["Si", 0.9469, 0.3219, 0.7168], ["Si", 0.0907, 0.6716, 0.8381], ["N", 0.6495, 0.5343, 0.74], ["N", 0.8904, 0.4459, 0.7112], ["Si", 0.1321, 0.2049, 0.2665], ["O", 0.5928, 0.1676, 0.7263], ["O", 0.6553, 0.4284, 0.3947], ["Si", 0.2297, 0.81, 0.5272], ["O", 0.3553, 0.7266, 0.7487], ["N", 0.9066, 0.3484, 0.2344], ["O", 0.3737, 0.9304, 0.7074], ["O", 0.3229, 0.8142, 0.3103], ["Si", 0.2823, 0.4105, 0.7779], ["Si", 0.2121, 0.3582, 0.4743], ["O", 0.044, 0.3541, 0.6704], ["Si", 0.7681, 0.8691, 0.4841], ["O", 0.7101, 0.1188, 0.8811], ["Si", 0.0291, 0.396, 0.7954], ["Si", 0.938, 0.8025, 0.4297], ["O", 0.2687, 0.4784, 0.7264], ["O", 0.9333, 0.8566, 0.8461], ["N", 0.1328, 0.4205, 0.5101], ["Si", 0.1426, 0.4862, 0.3971], ["N", 0.1827, 0.6862, 0.4817], ["O", 0.5548, 0.8302, 0.3074], ["Si", 0.6703, 0.1476, 0.3594], ["Si", 0.9841, 0.5981, 0.7419], ["Si", 0.8328, 0.7808, 0.3305], ["Si", 0.7837, 0.2671, 0.8575], ["O", 0.0402, 0.0819, 0.704], ["O", 0.6653, 0.8252, 0.439], ["Si", 0.892, 0.0246, 0.7259], ["O", 0.6966, 0.2758, 0.8136], ["O", 0.8913, 0.0062, 0.7836], ["O", 0.7342, 0.9091, 0.8592], ["O", 0.4471, 0.2022, 0.7955], ["Si", 0.8141, 0.876, 0.8187], ["N", 0.2089, 0.6819, 0.2217], ["O", 0.9435, 0.4869, 0.5246], ["Si", 0.9923, 0.0881, 0.4365], ["O", 0.0063, 0.9634, 0.4155], ["O", 0.2418, 0.2904, 0.6675], ["O", 0.799, 0.388, 0.8919], ["O", 0.0481, 0.7566, 0.422], ["N", 0.5544, 0.1852, 0.3573], ["N", 0.9878, 0.1563, 0.2982], ["O", 0.7011, 0.5699, 0.2181], ["Si", 0.5262, 0.2664, 0.4016], ["O", 0.8182, 0.2328, 0.3367], ["Si", 0.2126, 0.3976, 0.5568], ["N", 0.7, 0.6269, 0.3121], ["O", 0.6541, 0.871, 0.625], ["N", 0.4402, 0.5518, 0.7869], ["N", 0.8679, 0.7917, 0.4864], ["O", 0.2722, 0.095, 0.7196], ["N", 0.8535, 0.4022, 0.2433], ["N", 0.8767, 0.843, 0.5871], ["Si", 0.1862, 0.7509, 0.4264], ["Si", 0.119, 0.9674, 0.2628], ["Si", 0.6698, 0.5678, 0.3725], ["O", 0.3093, 0.9053, 0.4201], ["O", 0.5224, 0.6838, 0.6961], ["O", 0.8607, 0.1529, 0.718], ["N", 0.4721, 0.8879, 0.2299], ["Si", 0.567, 0.1721, 0.784], ["O", 0.9286, 0.3006, 0.8369], ["Si", 0.7948, 0.466, 0.6672], ["N", 0.8309, 0.635, 0.6696], ["O", 0.5243, 0.0108, 0.7889], ["O", 0.4659, 0.4896, 0.2627], ["O", 0.5239, 0.5542, 0.3866], ["O", 0.6319, 0.3735, 0.6692], ["Si", 0.5992, 0.575, 0.7933], ["O", 0.2047, 0.8931, 0.2503], ["Si", 0.0661, 0.8617, 0.8263], ["Si", 0.5986, 0.8605, 0.2527], ["O", 0.2995, 0.7126, 0.6575], ["O", 0.6092, 0.9399, 0.7076], ["Si", 0.8762, 0.9874, 0.2888], ["O", 0.075, 0.3947, 0.3499], ["O", 0.3373, 0.5948, 0.3125], ["N", 0.1016, 0.8281, 0.5422], ["O", 0.4511, 0.7725, 0.3879], ["O", 0.9208, 0.6958, 0.7561], ["O", 0.4953, 0.1654, 0.4486], ["O", 0.6644, 0.0157, 0.3803], ["O", 0.5941, 0.4922, 0.8409], ["Si", 0.626, 0.9504, 0.8812], ["N", 0.0291, 0.5527, 0.7962], ["Si", 0.4249, 0.0039, 0.4591], ["Si", 0.2346, 0.6412, 0.6076], ["O", 0.3537, 0.9574, 0.5101], ["O", 0.0738, 0.593, 0.6064], ["Si", 0.1999, 0.1845, 0.7105], ["Si", 0.5372, 0.4002, 0.706], ["Si", 0.3339, 0.4619, 0.2914], ["Si", 0.3765, 0.4175, 0.3895], ["Si", 0.5793, 0.8888, 0.4164], ["Si", 0.787, 0.6989, 0.7293], ["N", 0.2254, 0.1316, 0.28], ["N", 0.2405, 0.2495, 0.7689], ["Si", 0.2908, 0.1291, 0.7778], ["Si", 0.9334, 0.5294, 0.5782], ["N", 0.9558, 0.8826, 0.2864], ["O", 0.6115, 0.732, 0.234], ["O", 0.6789, 0.8391, 0.5321], ["N", 0.8202, 0.7131, 0.3868], ["Si", 0.3041, 0.8253, 0.2531], ["Si", 0.6439, 0.8346, 0.6817], ["O", 0.3987, 0.2951, 0.4075], ["Si", 0.8085, 0.6867, 0.6164], ["O", 0.7971, 0.903, 0.3363], ["Si", 0.7105, 0.8094, 0.5851], ["N", 0.1998, 0.9891, 0.809], ["O", 0.1162, 0.2648, 0.5897], ["Si", 0.1621, 0.3532, 0.6394], ["O", 0.8721, 0.0296, 0.4759], ["Si", 0.9501, 0.7992, 0.5408], ["O", 0.3139, 0.3689, 0.337], ["O", 0.5364, 0.955, 0.4584], ["Si", 0.9619, 0.2362, 0.3452], ["N", 0.2037, 0.6734, 0.8751], ["O", 0.0235, 0.45, 0.4364], ["Si", 0.622, 0.6068, 0.2579], ["Si", 0.4079, 0.6215, 0.737], ["O", 0.1751, 0.4223, 0.8136], ["O", 0.76, 0.98, 0.2519], ["O", 0.8266, 0.4211, 0.6153], ["Si", 0.5243, 0.0024, 0.7293], ["N", 0.1238, 0.0906, 0.2247], ["O", 0.2978, 0.7522, 0.5661], ["O", 0.3135, 0.376, 0.5195], ["O", 0.9585, 0.1626, 0.3943], ["O", 0.1287, 0.1986, 0.4621], ["N", 0.7948, 0.8583, 0.7024], ["N", 0.7246, 0.737, 0.7864], ["H", 0.7361, 0.514, 0.2291], ["H", 0.4743, 0.9024, 0.1941], ["H", 0.1081, 0.6401, 0.2201], ["H", 0.2398, 0.6156, 0.2144], ["H", 0.2504, 0.7446, 0.9006], ["H", 0.6618, 0.4675, 0.8464], ["H", 0.2437, 0.6125, 0.8712], ["H", 0.8228, 0.3857, 0.9248]]}, "structure_after_r2scan": {"lattice_angstrom": [[11.46, 0.0, 0.0], [-5.73, 9.924, 0.0], [0.0, 0.0, 28.111]], "sites_fractional": [["Mo", 0.1784, 0.6114, 0.0554], ["Se", 0.8469, 0.2777, 0.9969], ["Se", 0.8449, 0.2773, 0.1142], ["Mo", 0.3459, 0.9456, 0.0549], ["Se", 0.012, 0.6124, 0.9964], ["Se", 0.0118, 0.6113, 0.1147], ["Mo", 0.1794, 0.1122, 0.0559], ["Se", 0.8462, 0.7788, 0.9966], ["Se", 0.8462, 0.779, 0.1152], ["Mo", 0.3463, 0.4457, 0.0556], ["Se", 0.0136, 0.1122, 0.9965], ["Se", 0.0131, 0.1121, 0.1153], ["Mo", 0.5134, 0.7783, 0.0545], ["Se", 0.1794, 0.4451, 0.9964], ["Se", 0.1795, 0.4457, 0.1149], ["Mo", 0.5121, 0.2785, 0.0555], ["Se", 0.1784, 0.9454, 0.9963], ["Se", 0.18, 0.9455, 0.1149], ["Mo", 0.6795, 0.6123, 0.0559], ["Se", 0.3454, 0.2787, 0.9965], ["Se", 0.3461, 0.2791, 0.1151], ["Mo", 0.8471, 0.9459, 0.0558], ["Se", 0.5132, 0.611, 0.996], ["Se", 0.5128, 0.6126, 0.1147], ["Mo", 0.6781, 0.1109, 0.055], ["Se", 0.3451, 0.7779, 0.996], ["Se", 0.3467, 0.7786, 0.1133], ["Mo", 0.8452, 0.4451, 0.0554], ["Se", 0.5122, 0.1127, 0.9958], ["Se", 0.5122, 0.1115, 0.1144], ["Mo", 0.0125, 0.7788, 0.0558], ["Se", 0.6781, 0.4459, 0.9966], ["Se", 0.679, 0.4444, 0.1146], ["Mo", 0.0134, 0.2783, 0.0558], ["Se", 0.6813, 0.9456, 0.9961], ["Se", 0.6786, 0.9446, 0.1143], ["N", 0.2514, 0.5138, 0.6064], ["O", 0.1218, 0.7202, 0.7174], ["Si", 0.2796, 0.7835, 0.7079], ["Si", 0.0684, 0.5263, 0.4901], ["O", 0.1889, 0.6537, 0.3868], ["O", 0.2033, 0.3745, 0.2569], ["O", 0.8614, 0.6393, 0.572], ["N", 0.26, 0.453, 0.4211], ["Si", 0.4076, 0.7575, 0.332], ["O", 0.6518, 0.6685, 0.6064], ["Si", 0.9427, 0.335, 0.7173], ["Si", 0.0885, 0.6887, 0.8371], ["N", 0.6446, 0.5466, 0.74], ["N", 0.887, 0.4591, 0.712], ["Si", 0.1316, 0.2132, 0.2665], ["O", 0.592, 0.1818, 0.7303], ["O", 0.6528, 0.4363, 0.3943], ["Si", 0.2272, 0.8197, 0.5271], ["O", 0.3498, 0.7391, 0.7498], ["N", 0.907, 0.3706, 0.2355], ["O", 0.3714, 0.9454, 0.7096], ["O", 0.3222, 0.8235, 0.3104], ["Si", 0.277, 0.4241, 0.7785], ["Si", 0.2103, 0.3676, 0.4748], ["O", 0.0377, 0.3643, 0.6706], ["Si", 0.7655, 0.8787, 0.4845], ["O", 0.7077, 0.1312, 0.8844], ["Si", 0.0239, 0.4108, 0.7957], ["Si", 0.9348, 0.811, 0.4296], ["O", 0.2631, 0.4917, 0.7269], ["O", 0.926, 0.8696, 0.8481], ["N", 0.1312, 0.431, 0.5104], ["Si", 0.1406, 0.4947, 0.3974], ["N", 0.1808, 0.696, 0.4815], ["O", 0.5534, 0.8377, 0.3071], ["Si", 0.6676, 0.1546, 0.3585], ["Si", 0.9805, 0.6126, 0.7421], ["Si", 0.8317, 0.7894, 0.3297], ["Si", 0.7796, 0.2785, 0.8602], ["O", 0.0337, 0.0934, 0.7058], ["O", 0.6626, 0.8334, 0.4394], ["Si", 0.8855, 0.036, 0.7276], ["O", 0.6824, 0.2878, 0.8199], ["O", 0.8842, 0.0171, 0.7852], ["O", 0.7263, 0.9203, 0.8607], ["O", 0.4377, 0.21, 0.7973], ["Si", 0.8059, 0.8866, 0.8203], ["N", 0.2061, 0.6908, 0.2221], ["O", 0.9433, 0.4998, 0.5253], ["Si", 0.9901, 0.0975, 0.4367], ["O", 0.0029, 0.9721, 0.4155], ["O", 0.2354, 0.3017, 0.6687], ["O", 0.8068, 0.4027, 0.8953], ["O", 0.0451, 0.7652, 0.422], ["N", 0.5526, 0.1934, 0.3566], ["N", 0.987, 0.1645, 0.2983], ["O", 0.6924, 0.5749, 0.2153], ["Si", 0.5242, 0.2744, 0.4008], ["O", 0.8161, 0.2397, 0.3363], ["Si", 0.2097, 0.4079, 0.5575], ["N", 0.6996, 0.6354, 0.3108], ["O", 0.6528, 0.8866, 0.626], ["N", 0.4354, 0.5646, 0.7873], ["N", 0.8647, 0.801, 0.4865], ["O", 0.2652, 0.1067, 0.7206], ["N", 0.8439, 0.4175, 0.2357], ["N", 0.876, 0.8562, 0.5873], ["Si", 0.1833, 0.7595, 0.4263], ["Si", 0.1188, 0.9777, 0.2627], ["Si", 0.6683, 0.5754, 0.3714], ["O", 0.3067, 0.9139, 0.4196], ["O", 0.5163, 0.6973, 0.6965], ["O", 0.8565, 0.1665, 0.7202], ["N", 0.4697, 0.8945, 0.2296], ["Si", 0.5599, 0.1826, 0.7876], ["O", 0.9185, 0.3085, 0.8349], ["Si", 0.7919, 0.4791, 0.6675], ["N", 0.8288, 0.649, 0.6704], ["O", 0.518, 0.0214, 0.7918], ["O", 0.4628, 0.4978, 0.2625], ["O", 0.5218, 0.5618, 0.3849], ["O", 0.6301, 0.3858, 0.6699], ["Si", 0.5942, 0.5856, 0.7933], ["O", 0.2046, 0.9031, 0.2506], ["Si", 0.0539, 0.8713, 0.8252], ["Si", 0.5974, 0.8686, 0.2525], ["O", 0.299, 0.7297, 0.6578], ["O", 0.6059, 0.9531, 0.7099], ["Si", 0.8746, 0.9964, 0.2887], ["O", 0.0731, 0.4038, 0.3499], ["O", 0.3349, 0.6032, 0.312], ["N", 0.0983, 0.8366, 0.5419], ["O", 0.4493, 0.7795, 0.3876], ["O", 0.9187, 0.7114, 0.7571], ["O", 0.494, 0.1741, 0.4481], ["O", 0.6622, 0.0236, 0.3802], ["O", 0.5874, 0.5, 0.8406], ["Si", 0.6223, 0.9634, 0.8847], ["N", 0.0245, 0.5669, 0.7964], ["Si", 0.4223, 0.0125, 0.4586], ["Si", 0.2329, 0.6539, 0.6084], ["O", 0.3511, 0.9665, 0.5097], ["O", 0.0724, 0.6069, 0.6075], ["Si", 0.1931, 0.1963, 0.7116], ["Si", 0.532, 0.4101, 0.7062], ["Si", 0.3309, 0.4697, 0.2912], ["Si", 0.3744, 0.4253, 0.3891], ["Si", 0.5767, 0.8965, 0.4164], ["Si", 0.7825, 0.7109, 0.73], ["N", 0.2278, 0.1419, 0.2791], ["N", 0.2344, 0.2621, 0.7701], ["Si", 0.2828, 0.1398, 0.7786], ["Si", 0.9327, 0.543, 0.5788], ["N", 0.9551, 0.893, 0.2859], ["O", 0.6106, 0.7408, 0.2334], ["O", 0.6775, 0.8513, 0.5328], ["N", 0.8184, 0.7211, 0.386], ["Si", 0.3028, 0.8343, 0.2532], ["Si", 0.6395, 0.8479, 0.6826], ["O", 0.3966, 0.3028, 0.4068], ["Si", 0.8072, 0.7006, 0.6169], ["O", 0.7946, 0.9107, 0.3359], ["Si", 0.7108, 0.8256, 0.5861], ["N", 0.19, 0.9981, 0.809], ["O", 0.1118, 0.2753, 0.5903], ["Si", 0.1568, 0.364, 0.6398], ["O", 0.8694, 0.0391, 0.476], ["Si", 0.9478, 0.8104, 0.5408], ["O", 0.3103, 0.3762, 0.3367], ["O", 0.5333, 0.9629, 0.458], ["Si", 0.9606, 0.245, 0.3451], ["N", 0.1936, 0.6852, 0.8765], ["O", 0.0216, 0.4586, 0.4368], ["Si", 0.6191, 0.6138, 0.2568], ["Si", 0.4029, 0.6346, 0.7378], ["O", 0.1697, 0.4363, 0.8141], ["O", 0.7584, 0.9891, 0.2519], ["O", 0.8259, 0.4351, 0.616], ["Si", 0.5215, 0.0159, 0.7319], ["N", 0.1255, 0.1007, 0.2243], ["O", 0.2955, 0.762, 0.566], ["O", 0.3101, 0.3846, 0.5205], ["O", 0.9563, 0.1717, 0.3944], ["O", 0.1263, 0.2079, 0.4625], ["N", 0.7892, 0.87, 0.7039], ["N", 0.7192, 0.7479, 0.7879], ["H", 0.7286, 0.5185, 0.2245], ["H", 0.4724, 0.9102, 0.1939], ["H", 0.1051, 0.6476, 0.2218], ["H", 0.2366, 0.6248, 0.2137], ["H", 0.2438, 0.757, 0.9014], ["H", 0.6394, 0.4549, 0.842], ["H", 0.2298, 0.6211, 0.8724], ["H", 0.8472, 0.4104, 0.9261]]}, "definitions": "The barrier for holes is the channel's valence edge less the insulator's, and that for electrons is the insulator's conduction edge less the channel's. By our own rule, the glass's valence edge passes over one filled level for every 20 anions, which in oxides usually puts it 0.2 to 0.7 eV under the highest, and with nitrogen can put it further. Its conduction edge passes over up to as many empty levels that are spread over fewer than ten atoms.", "run_times": ["r²SCAN and HSE06 on the channel in our DFT code, 2 runs (3 to 12 atoms): 10 to 58 s each on 16 vCPUs (AMD EPYC).", "melt, quench and vibrations of the glass with PET-MAD, 6 runs (118 atoms): 2,823 to 2,901 s each on 4 vCPUs (AMD EPYC).", "r²SCAN relaxation of the glass in our DFT code, 6 runs (118 atoms): 81 to 374 s each on 16 vCPUs (AMD EPYC, Intel Xeon).", "levels of the glass in our DFT code, once with HSE06 and twice with dielectric-dependent PBE0, 6 runs (118 atoms): 159 to 203 s each on 16 vCPUs (AMD EPYC).", "melt and quench of the film with PET-MAD, 16 runs (154 atoms): 1,053 to 3,859 s each on 4 vCPUs (AMD EPYC, Intel Xeon).", "relaxation of the sheet on the film with PET-MAD and D3, 16 runs (190 atoms): 431 to 784 s each on 4 vCPUs (AMD EPYC, Intel Xeon).", "r²SCAN+rVV10 relaxation of the stack in our DFT code, 16 runs (190 atoms): 70 to 214 s each on 16 vCPUs (AMD EPYC, Intel Xeon)."]}